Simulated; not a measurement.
{"formula": "Y3Ru3Zn8", "space_group": "Immm", "property": "Mössbauer parameters", "of": {"nucleus": "99Ru"}, "method": {"name": "r²SCAN", "program": "dft", "known_error": "In our tests its isomer shifts missed 11 measured ones by 0.06 mm/s on average, of a range of 1.9."}, "notes": ["The parameters are for atoms at rest. Velocities are for the γ ray of 89.4 keV. The coupling is eQVzz, for the excited level's tabulated quadrupole moment Q of +231 mb (Stone, IAEA, INDC(NDS)-0833, 2021). A site's number counts its element's sites in the structure's order.", "The isomer shift is against Ru metal, from the density at the nucleus by a straight line that is fitted to the measured shifts of 11 sites. Four of those are complex ions, which we calculated in salts of our own choice. We haven't compared this nucleus's calculated couplings with measured ones."], "values": {"sites": {"Ru1": {"isomer_shift_mm_per_s": -0.11, "quadrupole_coupling_mm_per_s": -0.27, "Vzz_1e21_V_per_m2": -3.51, "asymmetry": 0.21, "Vzz_axis": "along a"}, "Ru2": {"isomer_shift_mm_per_s": -0.2, "quadrupole_coupling_mm_per_s": 0.12, "Vzz_1e21_V_per_m2": 1.51, "asymmetry": 0.36, "Vzz_axis": "along a"}}, "mean_isomer_shift_mm_per_s": -0.17}, "structure": {"cell": {"a": 4.254, "b": 8.994, "c": 12.569}, "sites": [["Y", "2a", 0, 0, 0], ["Y", "4i", 0, 0, 0.3026], ["Ru", "2d", 0.5, 0, 0.5], ["Ru", "4h", 0, 0.1744, 0.5], ["Zn", "8l", 0, 0.2806, 0.1301], ["Zn", "8l", 0, 0.3589, 0.3449]], "relaxed_in": "r²SCAN", "starting_structure": "a calculated one from the Alexandria database"}, "ground_state": {"method": "r²SCAN", "program": "dft", "energy_above_hull_meV_per_atom": 23, "magnetic_order": "none"}, "notes_on_the_results": {"notes": ["By Löwdin's projections, Ru1's d orbitals hold 7.52 electrons, and dxy + dx²−y² − (dxz + dyz)/2 − dz² is +0.14, with z along the axis of Vzz; Ru2's d orbitals hold 7.68 electrons, and dxy + dx²−y² − (dxz + dyz)/2 − dz² is +0.19, with z along the axis of Vzz. These counts move charge from anions to cations, so they compare only between sites with like neighbours, and to about 0.03 electron. A positive imbalance makes Vzz more positive, but uneven p orbitals, which aren't counted, often outweigh it."]}, "run_times": {"this_property": ["r²SCAN single point with electric field gradients, 2 runs (14 atoms): 13 s (400 k-points) and 28 s (864 k-points) on 16 vCPUs (AMD EPYC).", "r²SCAN single point (14 atoms, 400 k-points): 19 s on 16 vCPUs (AMD EPYC).", "Together these used 16 vCPU-minutes."]}}